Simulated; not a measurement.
{"film": "amorphous Ga–Zn oxide (Ga:Zn = 1:2)", "defect": "one added H", "series": "Added H atoms in amorphous Ga–Zn oxide (Ga:Zn = 1:2), from site to site", "method": "Plane-wave PAW DFT in our DFT code, at the one k-point (¼, ¼, ¼) and at the film's own fixed lattice. r²SCAN found the structures, with the middle of a smooth cutoff at 330 eV in the searches and then at 540 eV. HSE06, DD-PBE0 and HISS are single points at those structures, at 510 eV. DD-PBE0 has 1/ε∞ = 0.302 of exact exchange, by the film's calculated ε∞, and HISS is a double range-separated hybrid. An even number of electrons was relaxed without spin, and then tested for a lower magnetic state in r²SCAN, but in the hybrids only at saddles with a narrow gap. \"HSE06, relaxed\" is no single point, but has each structure converged again in HSE06. At each charge DFT relaxed starting structures about the site, and for a full shell that stayed there a learned potential proposed more. The lowest form at the site was taken, which needn't be the lowest in the cell. Where hops were searched, it then settled, step by step, into any lower minimum that it reaches with its electrons kept, either over less than 0.2 eV or, if that minimum is no hop away, by a way no higher than its lowest hop. Values are for the settled form unless they say otherwise. H was searched throughout one sphere, of radius 3.5 Å about an O, so its forms lie at different places. At +1 it's a hydroxyl. At −1 it was searched as H⁻ on metal, and separately as a hydroxyl beside two electrons that metals trap within 4.2 Å of the H, and a level takes the lower of those in each method unless it says otherwise. That second search mostly began by drawing two metals together as the O between them made way. It had no learned potential, hops or settling, so how fast its form arises is unknown, and charge 0 wasn't started from it. A hop moves an O or H by over 1.5 Å to another site, or changes what an H is bonded to. It keeps any trapped electrons at every minimum and saddle on its way, and in r²SCAN has a barrier back of at least 0.15 eV. Its barrier is r²SCAN's highest saddle over the start, with no zero-point energy or correction for images. Where it has several, those within 0.1 eV of that one were tested too, and some lower ones, as where its prefactor is large. Its rate adds the waiting time over any of them that lengthens the wait by a quarter or more in some method. An untested one may still be the slowest. A rate is along that one way, and counts no time in any minimum but the start. A hop's end may fall further. A single hop may be undone, so these aren't the activation energies of diffusion. Climbing-image nudged elastic bands (NEBs) ran towards the likeliest neighbouring minima. A saddle was sought at each hump, and any that converged was relaxed down both sides, until saddles, or NEBs with no hump, joined the two ends, or a few rounds had run. The lowest hops found are given, with each sort of end in turn. Rates are from harmonic transition-state theory with quantum modes and no thermal expansion, times Skodje and Truhlar's tunnelling factor for a parabolic barrier. A prefactor is one saddle's rate divided by exp(−barrier/kT), so it includes the zero-point energy, which the barrier leaves out. Every method's rate has r²SCAN's prefactor, in which any other mode within 15 cm⁻¹ of zero counts as 15. The modes are the whole cell's, at the lower cutoff. Structures and charges are r²SCAN's. In, Ga and Zn count as bonded to O within 2.65, 2.35 and 2.5 Å, and to H within 2.45, 2.2 and 2.25. A bond to O is broken or made if it passes that by 0.15 Å on both sides. Coordinates are in Å from the O, the vacant site, the H or the middle of two H.", "film's_making": "The film is modelled by 7 cubic, periodic and stoichiometric cells of 156 atoms, with no surface and no hydrogen of their own. A learned potential cooled each from a melt, at 30 K/ps from 1,900 to 700 K, at no pressure. Most compositions were cooled more slowly, but those like this one then tend to crystallise. 1 more of this film's cells was dropped for beginning to crystallise. r²SCAN relaxed the cells to zero pressure, though a cube keeps a shear stress of about 1 GPa, and aged them: it put a vacancy (neutral, and +2) or a proton at each O, or a hydride beside each metal atom, relaxed, undid that and relaxed again, and kept any form that was over 0.04 eV lower with no O–O or metal–metal bond. A wider search can still find lower ones. A sputtered or ALD film isn't made so, and its structure may differ.", "known_errors": "At 34 sites r²SCAN's search was repeated with twice the effort and another seed. Of their 50 lowest barriers, 37 stayed within 0.05 eV. The rest moved by a median of 24%, and three several-fold, mostly as the defect began in another form. At the full cutoff and with opposite finite differences, 12 hops' r²SCAN prefactors moved by 0.08 of a decade (root mean square; 20%), but the harmonic approximation itself wasn't tested. Converged again in cells eight times as large, in r²SCAN at the lower cutoff, 61 barriers moved by 0.10 eV (root mean square; 12% of their mean), and most where the defect rearranges the film widely. Nine more had saddles whose filled level lay over r²SCAN's conduction edge or within 0.3 eV of it, and at least four of those ionised. Even with their electrons kept at the defect, the nine fell by 25% on average (17% in HSE06 at those structures), and two by over 75%. At the same structures, 31 r²SCAN barriers differed in VASP by 0.05 eV (root mean square; 6%). Against the RPA at the same structures, 36 barriers of defects with H were on average 12% lower in r²SCAN, and 7 to 8% in HSE06 and DD-PBE0, while HISS's scattered by 12%. For 24 of bare vacancies, the root mean square difference was 5% in HSE06 and DD-PBE0, 10% in r²SCAN and 14% in HISS. ", "lab_check": "We found no measurement of single hops in a film, or of H⁻'s, so only H⁺'s long-range diffusion was tested. For H⁺ in crystalline In₂O₃, HSE06's diffusivity at 450 °C was 6 times the measured one, within our bar of 30 times, but its activation energy was 44% (0.21 eV) too high, which misses our bar of 25%. In amorphous InGaZnO₄, HSE06's diffusivity (a geometric mean of eight cells) was off from four measured ones by a factor of 12 (from the logarithms' root mean square), within the bar of 30, being about 12 times too low at 100 °C and 19 times too high at 400. Its activation energy was 54% (0.44 eV) over the slope through those four, which misses the bar of 25%, and the other methods' were 46 to 68% over. The search was widened after the first comparison, in which HSE06 had a factor of 14 and 61%. The four are from one study, by way of a later paper's figure, of films rich in H whose ratio we took to be 1:1:1, and don't lie on one line: deuterium's slope up to 200 °C is 0.89 eV, and H's from 300 °C is 1.29. In crystalline ZnO, where we set no bar as measured slopes disagree, HSE06's diffusivity at 300 °C was about 85 times two measured ones, which traps may lower. Models of films' anneals and transistors' drift that were built on like calculations have missed their tests against measurements.", "cell": {"atoms": "Ga24 Zn48 O84", "side_Å": 12.56, "film's_density_g/cm³": 5.14}, "site": "cell 1, site 123, an O that was chosen at random, apart from its cell's others", "charges": [{"charge": "+1", "start": {"hydrogen_is": "a hydroxyl", "hydrogen": [{"nearest_O_Å": 0.973, "next_O_Å": 2.34, "between_those_O_Å": 3.15, "nearest_O's_metals": "Zn at 2.06 Å (4 O), Zn at 2.21 Å (4 O), Zn at 2.30 Å (5 O)", "Bader_charge_e": 0.58}]}, "search": "18 relaxations at neighbouring places, 46 NEBs and 56 saddles", "hops": [{"hop": "the proton moves to another O", "saddles_on_the_way": 1, "H_moves_Å": [1.06], "film's_change": {"furthest_move": "O by 0.41 Å"}, "saddle": {"its_unstable_mode_moves_most": "H", "hydrogen": [{"nearest_O_Å": 1.213, "next_O_Å": 1.28, "between_those_O_Å": 2.48, "nearest_O's_metals": "Ga at 1.87 Å (4 O), Zn at 2.02 Å (4 O), Ga at 2.28 Å (5 O)", "Bader_charge_e": 0.62}], "atoms_within_3.5_Å_of_the_moving_H_xyz": "H 0.00 0.00 0.00; O -0.73 -0.97 0.05; O 0.73 0.99 -0.37; Zn -1.80 -0.44 -1.57; Zn 1.36 -0.01 -2.03; Zn 0.27 2.53 0.93; Ga -1.67 -1.45 1.60; O -0.25 -1.17 -2.49; Ga 0.37 -2.45 -1.28; O 2.09 -1.65 -1.16; O -1.20 1.76 2.02; O -2.66 1.11 -0.96; O -0.47 -1.04 2.92; Zn 2.57 1.97 -0.37; Zn -2.88 1.16 1.00; Zn 3.19 -0.91 0.31; Zn -1.59 2.62 -1.55", "imaginary_wavenumber_cm⁻¹": 1067}, "end": {"hydrogen_is": "a hydroxyl", "hydrogen": [{"nearest_O_Å": 0.992, "next_O_Å": 1.88, "between_those_O_Å": 2.81, "nearest_O's_metals": "Ga at 1.88 Å (4 O), Zn at 2.03 Å (4 O)", "Bader_charge_e": 0.62}]}, "end_over_the_start_eV": {"r²SCAN": 0.36, "HSE06": 0.34, "DD-PBE0": 0.33, "HISS": 0.29, "HSE06, relaxed": 0.33}, "barrier_eV": {"r²SCAN": 0.54, "HSE06": 0.56, "DD-PBE0": 0.59, "HISS": 0.62, "HSE06, relaxed": 0.56}, "barrier's_range_across_methods": {"eV": 0.08, "percent_of_their_mean": 13}, "zero-point_change_eV": -0.12, "rates": {"100 °C": {"prefactor_THz": 180.0, "log10_of_the_rate_per_second": {"r²SCAN": 6.9, "HSE06": 6.7, "DD-PBE0": 6.3, "HISS": 5.9, "HSE06, relaxed": 6.7}, "range_in_decades": 1.0, "H's_rate_over_D's": 4.3}, "250 °C": {"prefactor_THz": 51.0, "log10_of_the_rate_per_second": {"r²SCAN": 8.5, "HSE06": 8.3, "DD-PBE0": 8.0, "HISS": 7.7, "HSE06, relaxed": 8.3}, "range_in_decades": 0.7, "H's_rate_over_D's": 3.0}, "400 °C": {"prefactor_THz": 27.0, "log10_of_the_rate_per_second": {"r²SCAN": 9.4, "HSE06": 9.2, "DD-PBE0": 9.0, "HISS": 8.8, "HSE06, relaxed": 9.2}, "range_in_decades": 0.6, "H's_rate_over_D's": 2.4}}}, {"hop": "the proton moves to another O", "saddles_on_the_way": 2, "H_moves_Å": [1.9], "film's_change": {"furthest_move": "Zn by 1.48 Å", "move_over_0.5_Å": "5 Zn and 1 O", "bonds_broken": "4 Zn–O", "bonds_made": "3 Zn–O"}, "saddle": {"its_unstable_mode_moves_most": "H", "hydrogen": [{"nearest_O_Å": 1.233, "next_O_Å": 1.25, "between_those_O_Å": 2.47, "nearest_O's_metals": "Zn at 1.98 Å (4 O), Zn at 2.06 Å (4 O), Zn at 2.14 Å (5 O)", "Bader_charge_e": 0.61}], "atoms_within_3.5_Å_of_the_moving_H_xyz": "H 0.00 0.00 0.00; O 0.75 0.01 -0.98; O -0.90 0.13 0.85; Zn 0.83 2.07 -0.39; Zn -0.38 -1.27 -1.98; Ga -0.48 -0.65 2.52; Zn -2.69 -0.47 -0.11; O -1.09 2.39 -0.93; Zn -2.01 1.95 0.74; O -2.19 -0.45 -1.99; O -0.14 -2.49 1.67; Zn 2.74 0.43 -1.30; Zn -1.38 1.21 -2.58; O 1.50 -0.86 2.68; O 2.74 1.75 0.18; O -0.98 -3.01 -1.21; O 0.67 3.02 1.49; Ga -1.49 -3.05 0.59", "imaginary_wavenumber_cm⁻¹": 999}, "end": {"hydrogen_is": "a hydroxyl", "hydrogen": [{"nearest_O_Å": 0.995, "next_O_Å": 1.79, "between_those_O_Å": 2.77, "nearest_O's_metals": "Ga at 1.92 Å (5 O), Zn at 2.20 Å (4 O), Zn at 2.20 Å (4 O)", "Bader_charge_e": 0.61}]}, "end_over_the_start_eV": {"r²SCAN": 0.48, "HSE06": 0.53, "DD-PBE0": 0.58, "HISS": 0.67, "HSE06, relaxed": 0.53}, "barrier_eV": {"r²SCAN": 0.69, "HSE06": 0.75, "DD-PBE0": 0.82, "HISS": 0.96, "HSE06, relaxed": 0.75}, "barrier's_range_across_methods": {"eV": 0.27, "percent_of_their_mean": 35}, "zero-point_change_eV": -0.17, "rates": {"100 °C": {"prefactor_THz": 1300.0, "log10_of_the_rate_per_second": {"r²SCAN": 5.8, "HSE06": 5.0, "DD-PBE0": 4.0, "HISS": 2.1, "HSE06, relaxed": 5.0}, "range_in_decades": 3.7, "H's_rate_over_D's": 3.5}, "250 °C": {"prefactor_THz": 340.0, "log10_of_the_rate_per_second": {"r²SCAN": 7.9, "HSE06": 7.4, "DD-PBE0": 6.6, "HISS": 5.2, "HSE06, relaxed": 7.3}, "range_in_decades": 2.6, "H's_rate_over_D's": 2.6}, "400 °C": {"prefactor_THz": 170.0, "log10_of_the_rate_per_second": {"r²SCAN": 9.1, "HSE06": 8.7, "DD-PBE0": 8.1, "HISS": 7.0, "HSE06, relaxed": 8.6}, "range_in_decades": 2.1, "H's_rate_over_D's": 2.2}}}, {"hop": "the proton moves to another O", "saddles_on_the_way": 3, "at_the_highest": "H turns on its O", "H_moves_Å": [4.04], "film's_change": {"furthest_move": "Zn by 1.38 Å", "move_over_0.5_Å": "4 Zn", "bonds_broken": "4 Zn–O", "bonds_made": "3 Zn–O"}, "saddle": {"its_unstable_mode_moves_most": "H", "hydrogen": [{"nearest_O_Å": 0.962, "next_O_Å": 2.74, "between_those_O_Å": 3.59, "nearest_O's_metals": "Zn at 1.98 Å (4 O), Zn at 2.03 Å (5 O)", "Bader_charge_e": 0.51}], "atoms_within_3.5_Å_of_the_moving_H_xyz": "H 0.00 0.00 0.00; O -0.83 0.32 0.37; Zn 1.75 1.32 0.50; Zn -2.21 -0.85 -0.43; Zn 0.78 -1.56 -1.88; Zn -1.01 1.80 1.75; O 2.71 -0.27 0.33; O 0.85 -2.71 -0.38; Zn 1.96 -1.90 1.05; O -1.30 -1.97 -1.74; O 0.75 -0.01 -2.89; Zn 0.09 1.77 -2.43; O 1.53 2.38 -1.03; O 1.02 2.11 2.03; O -1.48 2.55 -1.74", "imaginary_wavenumber_cm⁻¹": 413}, "end": {"hydrogen_is": "a hydroxyl", "hydrogen": [{"nearest_O_Å": 0.98, "next_O_Å": 1.97, "between_those_O_Å": 2.88, "nearest_O's_metals": "Zn at 1.97 Å (4 O), Zn at 2.01 Å (5 O), Zn at 2.05 Å (4 O)", "Bader_charge_e": 0.6}]}, "end_over_the_start_eV": {"r²SCAN": 0.19, "HSE06": 0.17, "DD-PBE0": 0.18, "HISS": 0.19, "HSE06, relaxed": 0.18}, "barrier_eV": {"r²SCAN": 0.74, "HSE06": 0.8, "DD-PBE0": 0.84, "HISS": 0.88, "HSE06, relaxed": 0.8}, "barrier's_range_across_methods": {"eV": 0.14, "percent_of_their_mean": 17}, "zero-point_change_eV": -0.06, "rates": {"100 °C": {"prefactor_THz": 740.0, "log10_of_the_rate_per_second": {"r²SCAN": 4.8, "HSE06": 4.1, "DD-PBE0": 3.6, "HISS": 3.0, "HSE06, relaxed": 4.1}, "range_in_decades": 1.8, "H's_rate_over_D's": 1.5}, "250 °C": {"prefactor_THz": 640.0, "log10_of_the_rate_per_second": {"r²SCAN": 7.7, "HSE06": 7.1, "DD-PBE0": 6.7, "HISS": 6.4, "HSE06, relaxed": 7.1}, "range_in_decades": 1.3, "H's_rate_over_D's": 1.4}, "400 °C": {"prefactor_THz": 610.0, "log10_of_the_rate_per_second": {"r²SCAN": 9.2, "HSE06": 8.8, "DD-PBE0": 8.5, "HISS": 8.2, "HSE06, relaxed": 8.8}, "range_in_decades": 1.0, "H's_rate_over_D's": 1.4}}}]}, {"charge": "−1", "start": {"hydrogen_is": "H on metal", "hydrogen": [{"nearest_O_Å": 2.757, "its_metals": "Zn at 1.71 Å (3 O), Zn at 1.72 Å (3 O)", "Bader_charge_e": -0.46}]}, "search": "43 relaxations at neighbouring places, 31 NEBs and 37 saddles", "ionising": "It can give electrons to the conduction band, as it becomes a hydroxyl. In r²SCAN the lowest such way found has its top 1.29 eV over the start. That is only an upper bound, and has no rate, since the band lies well over its true edge at this k-point.", "hops": [{"hop": "H moves among the metals", "saddles_on_the_way": 1, "H_moves_Å": [3.54], "film's_change": {"furthest_move": "Zn by 0.82 Å", "move_over_0.5_Å": "2 Zn", "bonds_made": "2 Zn–O"}, "saddle": {"its_unstable_mode_moves_most": "H", "hydrogen": [{"nearest_O_Å": 2.474, "its_metals": "Zn at 1.62 Å (3 O), Zn at 1.78 Å (3 O)", "Bader_charge_e": -0.43}], "atoms_within_3.5_Å_of_the_moving_H_xyz": "H 0.00 0.00 0.00; Zn 0.91 -0.55 1.22; Zn -1.68 0.05 0.57; O -2.10 -0.10 -1.30; O -0.98 -0.31 2.37; O 2.53 -0.63 0.06; Ga -0.72 -0.83 -2.39; O -0.70 2.60 -0.83; O 0.52 -2.07 -1.90; O 0.01 0.77 -2.98; Zn -1.57 1.69 -2.20; O 0.50 -3.08 1.02; Zn 2.43 -1.64 -1.53; O -2.59 1.67 1.25; Zn 3.19 1.09 -0.15; Ga -0.15 -3.30 -0.72; O 2.09 -0.28 2.73", "imaginary_wavenumber_cm⁻¹": 58}, "end": {"hydrogen_is": "H on metal", "hydrogen": [{"nearest_O_Å": 2.378, "its_metals": "Zn at 1.80 Å (4 O), Ga at 1.91 Å (4 O), Zn at 1.93 Å (4 O)", "Bader_charge_e": -0.49}]}, "end_over_the_start_eV": {"r²SCAN": 0.46, "HSE06": 0.42, "DD-PBE0": 0.44, "HISS": 0.53, "HSE06, relaxed": 0.43}, "barrier_eV": {"r²SCAN": 0.67, "HSE06": 0.66, "DD-PBE0": 0.66, "HISS": 0.66, "HSE06, relaxed": 0.68}, "barrier's_range_across_methods": {"eV": 0.01, "percent_of_their_mean": 2}, "zero-point_change_eV": 0.02, "rates": {"100 °C": {"prefactor_THz": 4.9, "log10_of_the_rate_per_second": {"r²SCAN": 3.7, "HSE06": 3.7, "DD-PBE0": 3.8, "HISS": 3.7, "HSE06, relaxed": 3.6}, "range_in_decades": 0.2, "H's_rate_over_D's": 1.0}, "250 °C": {"prefactor_THz": 6.0, "log10_of_the_rate_per_second": {"r²SCAN": 6.3, "HSE06": 6.4, "DD-PBE0": 6.4, "HISS": 6.4, "HSE06, relaxed": 6.3}, "range_in_decades": 0.1, "H's_rate_over_D's": 1.0}, "400 °C": {"prefactor_THz": 6.6, "log10_of_the_rate_per_second": {"r²SCAN": 7.8, "HSE06": 7.9, "DD-PBE0": 7.9, "HISS": 7.9, "HSE06, relaxed": 7.8}, "range_in_decades": 0.1, "H's_rate_over_D's": 1.0}}}, {"hop": "H moves among the metals", "saddles_on_the_way": 4, "at_the_highest": "a rearrangement on the way", "H_moves_Å": [5.72], "film's_change": {"furthest_move": "O by 1.02 Å", "move_over_0.5_Å": "2 O and 2 Zn", "bonds_broken": "1 Zn–O", "bonds_made": "2 Zn–O"}, "saddle": {"its_unstable_mode_moves_most": "H", "hydrogen": [{"nearest_O_Å": 2.386, "its_metals": "Zn at 1.63 Å (3 O), Zn at 1.80 Å (4 O)", "Bader_charge_e": -0.42}], "atoms_within_3.5_Å_of_the_moving_H_xyz": "H 0.00 0.00 0.00; Zn 0.57 -0.35 1.48; Zn -1.51 0.29 -0.95; Zn -0.56 -2.28 -0.29; O -0.21 1.06 -2.12; O 1.36 -2.00 0.33; O -1.98 1.65 0.44; O -2.33 -1.42 -0.39; Zn 2.73 -0.51 0.04; O -1.11 -0.68 2.48; Zn 1.38 0.29 -2.75; O 2.47 0.38 1.83; O 2.77 0.83 -1.30; Ga -0.94 3.05 0.00; Zn -2.29 1.19 2.25; O 0.85 3.33 0.01; Zn -2.84 -1.33 1.48", "imaginary_wavenumber_cm⁻¹": 115}, "end": {"hydrogen_is": "H on metal", "hydrogen": [{"nearest_O_Å": 2.461, "its_metals": "Zn at 1.58 Å (3 O), Zn at 1.89 Å (4 O)", "Bader_charge_e": -0.4}]}, "end_over_the_start_eV": {"r²SCAN": 0.39, "HSE06": 0.38, "DD-PBE0": 0.39, "HISS": 0.42, "HSE06, relaxed": 0.39}, "barrier_eV": {"r²SCAN": 0.74, "HSE06": 0.72, "DD-PBE0": 0.75, "HISS": 0.83, "HSE06, relaxed": 0.73}, "barrier's_range_across_methods": {"eV": 0.12, "percent_of_their_mean": 15}, "zero-point_change_eV": -0.04, "other_saddles_that_slow_it": [{"over_r²SCAN's_highest_eV": {"r²SCAN": 0.0, "HSE06": -0.05, "DD-PBE0": -0.08, "HISS": -0.18}, "imaginary_wavenumber_cm⁻¹": 88, "zero-point_change_eV": 0.0, "prefactor_THz": {"100 °C": 26.0, "250 °C": 30.0, "400 °C": 32.0}}, {"over_r²SCAN's_highest_eV": {"r²SCAN": -0.05, "HSE06": -0.04, "DD-PBE0": -0.05, "HISS": -0.08}, "imaginary_wavenumber_cm⁻¹": 76, "zero-point_change_eV": -0.01, "prefactor_THz": {"100 °C": 27.0, "250 °C": 29.0, "400 °C": 30.0}}], "rates": {"100 °C": {"prefactor_THz": 23.0, "log10_of_the_rate_per_second": {"r²SCAN": 3.1, "HSE06": 3.5, "DD-PBE0": 3.2, "HISS": 2.1, "HSE06, relaxed": 3.3}, "range_in_decades": 1.4, "H's_rate_over_D's": 1.0}, "250 °C": {"prefactor_THz": 22.0, "log10_of_the_rate_per_second": {"r²SCAN": 5.9, "HSE06": 6.2, "DD-PBE0": 6.0, "HISS": 5.3, "HSE06, relaxed": 6.1}, "range_in_decades": 1.0, "H's_rate_over_D's": 1.0}, "400 °C": {"prefactor_THz": 21.0, "log10_of_the_rate_per_second": {"r²SCAN": 7.5, "HSE06": 7.8, "DD-PBE0": 7.6, "HISS": 7.0, "HSE06, relaxed": 7.6}, "range_in_decades": 0.7, "H's_rate_over_D's": 1.0}}, "notes": ["Its rates, and H's over D's (in r²SCAN), count the other saddles given too, while the barrier and the prefactor beside them are those of r²SCAN's highest alone. A height over it is from single points at both saddles, as the search left them, with spin tested only at a narrow gap. Relaxed HSE06 takes HSE06's."]}], "notes": ["It also shifts to and from a neighbouring place, over less than 0.2 eV and with too low a barrier back to count as a hop."]}], "note_on_the_runs": "A run of rough relaxations has up to four, with the time of all and the steps of the longest.", "run_times": ["rough r²SCAN relaxations of a search, in our DFT code, 19 runs (157 atoms): 166 to 1,260 s each on 4 vCPUs (AMD EPYC, Intel Xeon).", "rough r²SCAN bands, with their saddles and descents, in our DFT code, 75 runs (157 atoms): 138 to 7,087 s each on 4 vCPUs (AMD EPYC, Intel Xeon).", "r²SCAN saddle search and single point, in our DFT code, 6 runs (157 atoms): 179 to 399 s each on 8 vCPUs (AMD EPYC, Intel Xeon).", "single points in HSE06, DD-PBE0, HISS, with the search for lower states, in our DFT code, 10 runs (157 atoms): 35 to 61 s each on one H100.", "HSE06 saddle search and single point, in our DFT code, 5 runs (157 atoms): 23 to 32 s each on one H100.", "r²SCAN relaxation and single point, in our DFT code, 5 runs (157 atoms): 135 to 826 s each on 8 vCPUs (AMD EPYC, Intel Xeon).", "HSE06 relaxation and single point, in our DFT code, 5 runs (157 atoms): 23 to 38 s each on one H100.", "the whole cell's rough r²SCAN force constants, by finite differences, in our DFT code, 10 runs (157 atoms): 150 to 201 s each on one H100.", "rough r²SCAN bands, with their saddles and descents, in our DFT code, 2 runs (157 atoms): 313 to 753 s each on 8 vCPUs (AMD EPYC, Intel Xeon).", "single points in r²SCAN, HSE06, DD-PBE0, HISS, with the search for lower states, in our DFT code, 5 runs (157 atoms): 38 to 59 s each on one H100."]}